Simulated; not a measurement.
{"material": "amorphous Hf₅₁Zr₂₉Al₂₀ oxide", "family": "amorphous high-κ oxides", "design": {"base": "Hf", "second": "Zr", "second_percent": 29, "third": "Al", "third_percent": 20, "fourth": null, "fourth_percent": 0, "nitrogen": 0}, "nominal_atomic_percent": {"Al": 6.9, "Hf": 17.59, "O": 65.52, "Zr": 10.0}, "method": "One cell of this glass, which learned potentials quenched from the melt and DFT then relaxed. One cell's values scatter about the glass's. Springs kept the hot anions from pairing. So fast a quench leaves more disorder than a real glass has, and the composition may really crystallise or unmix. VASP then calculated the cells in r²SCAN+rVV10 at one k-point, without spin. A cell counts as relaxed if no force is over 0.15 eV/Å. A learned potential proposes how the ions follow a strain or a field, and directions in which it slides are pinned. That can leave one cell's modulus a fifth too high. The moduli are Voigt's averages, an upper bound. Neighbours are counted within 1.32 times the cation's usual distance to its three nearest anions, and their means are over the cations. The mean bond length averages each kind of bond's median. The formation energy is from the elements' crystals and molecules, whose runs had their own cutoff and k-meshes, with no correction. The electrons' responses are plain r²SCAN's. The spectrum is of independent electrons on a finer mesh, with the empty bands raised by HSE06's shift. Tauc's line is fitted where α is 30,000 to 200,000 per cm, and no gap is given where it ends well below the cells' lowest transitions. The index is at 633 nm, from ε∞ in a finite field, with that spectrum's dispersion.", "check_against_measurements": {"summary": "Against measurements on dense films and bulk glasses of oxides and oxynitrides, this method's mean error, and its root-mean-square error in a change, were: density 1% low and 5% (45 cases); Young's modulus 18% low and 21% (29 cases); index 1% high and 3% (34 cases); dielectric constant κ 3% low and 37% (76 cases); Tauc gap 13% low and 23% (31 cases, and 1 with no value). Over amorphous materials of all sorts, they were 1% high and 2% for 50 bond lengths, and 1% high and 13% for 53 coordination numbers. No formation energy or thermal conductivity was compared.", "properties": {"density": {"bar": "met", "least_change_taken_as_resolved": "12%"}, "Young's modulus": {"bar": "missed, with an error in a change of 21% (23% among films), against a bar of 11% and 64% for predicting no change", "least_change_taken_as_resolved": "26%"}, "refractive index": {"bar": "missed, with an error in a change of 4.1% among films, against a bar of 3.5% and 19% for predicting no change", "least_change_taken_as_resolved": "7%"}, "dielectric constant κ": {"bar": "missed, with an error in a change of 37% (45% among films), against a bar of 15% and 90% for predicting no change", "least_change_taken_as_resolved": "57%"}, "Tauc gap": {"bar": "missed, with an error in a change of 23%, against a bar of 9% and 39% for predicting no change", "least_change_taken_as_resolved": "26%"}, "mean bond length": {"bar": "missed, with an error in a change of 2.7% among films, against a bar of 2% and 22% for predicting no change", "least_change_taken_as_resolved": "4%"}, "mean coordination number": {"bar": "missed, with an error in a change of 13% (15% among films), against a bar of 10% and 69% for predicting no change", "least_change_taken_as_resolved": "17%"}}}, "atoms_in_the_cell": {"Al": 8, "Hf": 18, "O": 68, "Zr": 10}, "density_g_per_cm3": 6.848, "youngs_modulus_gpa": 126.109, "mean_coordination": 5.722, "mean_bond_length_angstrom": 2.041, "formation_energy_ev_per_atom": -3.576, "bulk_modulus_gpa": 124.062, "shear_modulus_gpa": 47.389, "failures": [], "structure_from_the_learned_potential": {"cubic_cell_side_angstrom": 10.979, "positions_angstrom": {"Al": [[10.181, 9.83, 7.401], [10.112, 8.593, 10.545], [3.036, 10.949, 1.187], [1.18, 8.235, 5.602], [9.611, 0.732, 0.158], [6.513, 8.03, 4.231], [10.611, 4.931, 6.667], [0.122, 2.638, 1.476]], "Hf": [[8.539, 10.772, 5.085], [7.048, 4.126, 10.313], [2.979, 4.515, 6.821], [6.298, 0.438, 10.857], [2.14, 8.113, 1.12], [0.319, 0.12, 3.094], [2.698, 10.588, 6.076], [7.505, 5.739, 2.798], [6.966, 7.895, 10.042], [4.33, 2.775, 1.602], [1.964, 4.273, 10.178], [6.155, 4.357, 7.356], [0.086, 5.919, 3.35], [4.434, 6.113, 10.25], [1.008, 6.944, 8.549], [7.573, 2.488, 2.248], [6.112, 9.815, 7.394], [5.828, 1.933, 5.16]], "O": [[4.458, 1.019, 0.453], [5.618, 5.08, 2.565], [7.989, 4.6, 1.148], [0.266, 7.737, 0.564], [1.841, 6.659, 2.62], [6.747, 9.427, 0.276], [10.051, 1.115, 4.83], [9.463, 6.397, 2.299], [0.393, 5.55, 9.963], [6.694, 0.298, 6.205], [5.584, 2.4, 3.183], [7.076, 2.897, 8.592], [1.792, 9.854, 2.16], [4.025, 0.945, 5.28], [8.875, 7.294, 10.521], [7.398, 5.854, 7.811], [7.129, 9.693, 3.983], [1.637, 0.408, 4.578], [7.534, 8.653, 8.28], [9.258, 0.413, 7.314], [4.734, 3.322, 6.263], [1.273, 2.63, 0.065], [7.321, 3.219, 5.995], [0.596, 2.315, 3.159], [2.43, 0.061, 8.058], [9.575, 10.052, 3.308], [8.316, 3.934, 3.517], [5.44, 10.633, 9.14], [4.703, 5.833, 7.001], [3.774, 9.418, 0.553], [6.301, 2.682, 0.569], [3.753, 6.764, 1.061], [7.656, 6.628, 4.755], [5.31, 4.49, 9.222], [6.166, 8.234, 6.055], [7.726, 1.52, 4.141], [1.979, 3.16, 5.819], [3.197, 3.857, 3.026], [8.083, 0.988, 10.092], [2.209, 10.978, 10.559], [9.024, 9.108, 6.204], [3.639, 4.247, 0.295], [9.297, 2.252, 1.215], [10.067, 6.534, 7.25], [3.033, 5.763, 5.091], [0.662, 9.732, 6.407], [1.146, 5.132, 7.415], [4.147, 9.356, 7.181], [4.861, 7.356, 4.048], [10.615, 8.827, 8.843], [10.481, 4.666, 4.907], [9.813, 3.384, 7.063], [0.102, 0.745, 1.242], [4.979, 7.906, 9.426], [7.284, 0.449, 1.718], [2.383, 3.052, 8.663], [9.037, 4.064, 9.883], [0.106, 4.485, 1.558], [10.494, 1.238, 9.569], [2.73, 8.867, 4.994], [0.087, 7.396, 4.611], [7.062, 7.72, 2.454], [2.079, 7.505, 6.98], [9.381, 9.929, 0.421], [3.02, 1.351, 2.318], [2.87, 5.741, 9.012], [2.207, 8.114, 9.844], [6.442, 6.095, 10.747]], "Zr": [[1.5, 1.345, 9.349], [3.783, 5.845, 3.058], [7.966, 9.53, 2.056], [9.784, 5.484, 0.328], [3.498, 9.618, 9.466], [9.184, 2.938, 5.058], [4.073, 7.455, 5.97], [8.93, 2.114, 8.468], [8.221, 7.221, 6.664], [2.399, 2.279, 4.148]]}}, "structure_relaxed_by_dft": {"cubic_cell_side_angstrom": 10.96, "positions_angstrom": {"Al": [[10.159, 9.809, 7.396], [10.101, 8.583, 10.537], [3.035, 10.94, 1.19], [1.171, 8.223, 5.59], [9.595, 0.741, 0.159], [6.489, 8.015, 4.214], [10.59, 4.923, 6.648], [0.126, 2.632, 1.485]], "Hf": [[8.532, 10.738, 5.066], [7.03, 4.105, 10.286], [2.975, 4.499, 6.833], [6.283, 0.438, 10.841], [2.148, 8.107, 1.114], [0.317, 0.116, 3.092], [2.704, 10.564, 6.059], [7.475, 5.724, 2.783], [6.965, 7.871, 10.013], [4.329, 2.787, 1.607], [1.954, 4.281, 10.185], [6.152, 4.34, 7.336], [0.083, 5.919, 3.336], [4.432, 6.106, 10.22], [0.996, 6.929, 8.527], [7.552, 2.482, 2.25], [6.1, 9.791, 7.384], [5.829, 1.92, 5.157]], "O": [[4.456, 1.026, 0.474], [5.597, 5.027, 2.531], [7.97, 4.593, 1.132], [0.267, 7.727, 0.581], [1.842, 6.653, 2.615], [6.742, 9.405, 0.262], [10.052, 1.088, 4.83], [9.435, 6.388, 2.292], [0.382, 5.548, 9.943], [6.681, 0.286, 6.189], [5.576, 2.386, 3.188], [7.047, 2.879, 8.571], [1.792, 9.848, 2.152], [4.022, 0.948, 5.263], [8.867, 7.281, 10.515], [7.39, 5.845, 7.819], [7.11, 9.668, 3.97], [1.636, 0.406, 4.575], [7.533, 8.636, 8.255], [9.236, 0.403, 7.308], [4.726, 3.303, 6.266], [1.268, 2.63, 0.065], [7.317, 3.218, 5.973], [0.573, 2.325, 3.177], [2.434, 0.072, 8.036], [9.555, 10.026, 3.296], [8.288, 3.937, 3.512], [5.436, 10.627, 9.118], [4.695, 5.819, 7.002], [3.777, 9.41, 0.549], [6.282, 2.673, 0.572], [3.754, 6.762, 1.05], [7.624, 6.607, 4.738], [5.294, 4.472, 9.199], [6.159, 8.214, 6.042], [7.732, 1.513, 4.136], [1.971, 3.139, 5.835], [3.177, 3.852, 3.028], [8.065, 1.012, 10.09], [2.223, 0.019, 10.537], [9.017, 9.082, 6.19], [3.642, 4.258, 0.306], [9.277, 2.257, 1.221], [10.053, 6.53, 7.23], [3.025, 5.741, 5.084], [0.662, 9.714, 6.407], [1.138, 5.117, 7.407], [4.137, 9.333, 7.171], [4.848, 7.335, 4.037], [10.601, 8.801, 8.833], [10.471, 4.67, 4.888], [9.793, 3.377, 7.03], [0.104, 0.75, 1.242], [4.984, 7.899, 9.401], [7.264, 0.443, 1.723], [2.391, 3.066, 8.664], [9.026, 4.033, 9.855], [0.116, 4.481, 1.557], [10.475, 1.238, 9.553], [2.726, 8.843, 4.975], [0.072, 7.395, 4.594], [7.028, 7.699, 2.438], [2.076, 7.485, 6.962], [9.364, 9.923, 0.411], [3.002, 1.362, 2.314], [2.849, 5.739, 9.003], [2.203, 8.107, 9.832], [6.43, 6.075, 10.724]], "Zr": [[1.505, 1.352, 9.32], [3.768, 5.83, 3.044], [7.947, 9.504, 2.046], [9.758, 5.471, 0.325], [3.492, 9.605, 9.441], [9.2, 2.923, 5.029], [4.06, 7.435, 5.962], [8.913, 2.115, 8.451], [8.197, 7.212, 6.642], [2.394, 2.273, 4.152]]}}, "run_times": ["melt and quench on the learned potential PET-MAD-S 1.6 (with VASP's single points, to correct its pressure), 6 runs (96 to 104 atoms): 3,926 to 6,239 s each on 4 vCPUs (AMD EPYC, Intel Xeon).", "r²SCAN+rVV10 relaxation in VASP, 6 runs (96 to 104 atoms): 294 to 819 s each on 16 vCPUs (AMD EPYC).", "r²SCAN response to a field in VASP, 4 runs (96 to 104 atoms): 1,230 to 1,479 s each on 16 vCPUs (AMD EPYC, Intel Xeon).", "r²SCAN+rVV10 force constants in VASP, 4 runs (96 to 104 atoms): 505 to 860 s each on 16 vCPUs (AMD EPYC, Intel Xeon).", "r²SCAN+rVV10 elastic constants in VASP, 6 runs (96 to 104 atoms): 767 to 1,356 s each on 16 vCPUs (AMD EPYC, Intel Xeon).", "HSE06 levels in VASP, 4 runs (96 to 104 atoms): 240 to 295 s each on 16 vCPUs (AMD EPYC).", "r²SCAN optical spectrum in VASP, 4 runs (96 to 104 atoms): 607 to 860 s each on 16 vCPUs (AMD EPYC, Intel Xeon)."]}